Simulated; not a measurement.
{"formula": "CaGeSi", "space_group": "R-3m", "property": "plasma frequency and Fermi velocity", "method": {"name": "r²SCAN", "program": "The DFT code and BoltzTraP2 26.3.1", "known_error": "In our tests on 28 metals, its plasma frequencies missed the measured ones by 13% in the median and were mostly too high, most of all in the magnets Fe and FeSn, at 1.7 and 2.6 times the measured."}, "notes": ["BoltzTraP2 interpolated the bands from 198 irreducible k-points. The sums over the Fermi surface are at 300 K, without spin–orbit coupling. The plasma frequency is Drude's, unscreened. All electrons are taken to have one mean free path λ, which isn't calculated. Correlations that make electrons heavier are left out."], "structure": {"cell": {"a": 3.936, "c": 30.108}, "sites": [["Ca", "6c", 0, 0, 0.0793], ["Ge", "6c", 0, 0, 0.1848], ["Si", "6c", 0, 0, 0.3465]], "relaxed_in": "r²SCAN", "starting_structure": "a calculated one from the Open Quantum Materials Database"}, "values": {"plasma_frequency_eV": 2.72, "rms_fermi_velocity_1e5_m_per_s": 6.42, "resistivity_times_mean_free_path_1e-16_ohm_m2": 44.3, "lowest_plasma_frequency_eV": 2.18, "highest_plasma_frequency_eV": 2.95, "resistivity_times_mean_free_path_along_best_axis_1e-16_ohm_m2": 35.3, "resistivity_times_mean_free_path_along_worst_axis_1e-16_ohm_m2": 90.5}, "ground_state": {"method": "r²SCAN", "program": "dft", "energy_above_hull_meV_per_atom": 10, "magnetic_order": "none"}, "notes_on_the_results": {"notes": ["The plasma frequency is 2.95 eV in the ab plane and 2.18 along c, with a root mean square of 2.72. On their own k-mesh, these sums have 0.15 states per eV and atom at the Fermi level.", "The resistivity times λ is 35.3 × 10⁻¹⁶ Ω m² in the ab plane and 90.5 along c, with a harmonic mean of 44.3."]}, "run_times": {"this_property": ["r²SCAN single point with band energies, 2 runs (6 atoms, 432 k-points): 10 s (bands at 72 k-points) and 14 s (bands at 198 k-points) on 4 vCPUs (AMD EPYC).", "r²SCAN single point with band energies (6 atoms, 432 k-points, bands at 320 k-points): 7 s on 16 vCPUs (AMD EPYC).", "BoltzTraP2, band interpolation and Boltzmann transport, 2 runs (6 atoms, 4 bands): 7 s (72 irreducible k-points) and 9 s (198 irreducible k-points) on 4 vCPUs (AMD EPYC).", "Together these used 4.5 vCPU-minutes."]}}